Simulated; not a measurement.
{"material": "amorphous Hf₅₄La₄₆ oxynitride with 33% N", "nominal_atomic_percent": {"Hf": 21.43, "La": 18.26, "N": 19.9, "O": 40.41}, "how_its_cells_were_made": "The learned potential PET-MAD-S 1.6 cooled 6 melts of about 100 atoms (starting temperature 4300 to 4500 K) at 94 to 99 K/ps, with its pressure corrected to DFT's, to 45% of their starting temperature, and then to 300 K in a few ps. VASP, in r²SCAN+rVV10 without spin, then relaxed each glass's atoms and volume at 0 K. Springs kept the hot anions from pairing. So fast a quench leaves more disorder than a real glass has, and the composition may really crystallise or unmix.", "cell": "Number 4 of 6. One cell's values scatter about the glass's.", "atoms_in_the_cell": {"Hf": 20, "La": 19, "N": 19, "O": 40}, "structure": {"method": "A learned potential's quench, last relaxed in r²SCAN+rVV10 by our DFT code.", "cubic_cell_side_angstrom": 11.583, "positions_angstrom": {"Hf": [[10.94, 3.42, 8.05], [8.12, 10.98, 1.85], [8.65, 4.61, 1.97], [1.41, 4.77, 5.41], [7.91, 3.55, 7.79], [3.41, 7.25, 4.78], [10.91, 9.7, 9.63], [2.43, 9.52, 10.24], [2.5, 3.72, 8.37], [10.92, 8.16, 0.81], [3.25, 6.79, 7.99], [6.39, 7.03, 6.11], [11.14, 11.2, 0.85], [8.79, 8.04, 3.13], [0.43, 6.03, 2.71], [11.26, 10.5, 3.95], [6.32, 0.43, 5.88], [3.06, 4.16, 2.34], [8.69, 9.2, 6.14], [5.93, 9.72, 3.64]], "La": [[8.41, 6.97, 8.9], [0.28, 8.09, 6.23], [8.97, 1.78, 10.84], [0.15, 2.47, 2.35], [5.37, 9.57, 8.04], [2.59, 9.43, 2.18], [1.26, 1.18, 9.8], [8.69, 2.02, 4.27], [2.33, 1.38, 5.32], [5.34, 1.14, 9.93], [2.51, 6.43, 11.35], [9.46, 5.36, 5.38], [10.98, 5.03, 10.94], [5.21, 3.78, 5.43], [10.67, 0.39, 6.93], [5.76, 6.19, 2.48], [5.67, 4.42, 10.76], [5.71, 9.34, 0.08], [5.3, 1.56, 2.34]], "N": [[7.11, 0.01, 3.53], [4.56, 7.73, 6.74], [3.63, 5.2, 9.19], [1.13, 4.55, 1.46], [10.04, 9.66, 1.97], [2.6, 5.55, 3.8], [11.53, 6.06, 4.79], [10.08, 6.54, 1.77], [7.07, 2.77, 9.51], [2.1, 7.94, 9.1], [7.37, 8.3, 4.73], [0.68, 9.81, 11.41], [9.52, 4.55, 9.06], [7.26, 9.01, 2.05], [9.64, 3.07, 6.54], [3.47, 8.52, 0.11], [7.16, 5.35, 7.09], [10.09, 8.94, 4.64], [1.1, 7.53, 1.53]], "O": [[4.66, 10.67, 2.29], [9.75, 3.63, 0.53], [10.5, 0.64, 4.4], [0.73, 10.74, 5.63], [6.48, 8.19, 9.91], [4.11, 10.61, 9.9], [7.28, 8.41, 7.41], [10.1, 9.7, 7.78], [0.95, 3.01, 4.6], [8.03, 6.01, 3.43], [1.92, 8.52, 4.36], [4.5, 8.18, 3.3], [7.5, 3.08, 2.58], [3.09, 3.6, 6.38], [7.01, 2.42, 6.15], [0.22, 1.4, 0.23], [7.16, 5.37, 0.72], [5.0, 2.52, 0.23], [10.4, 7.78, 10.38], [8.28, 11.21, 6.19], [0.8, 4.69, 7.38], [9.55, 0.84, 1.62], [3.35, 2.13, 9.16], [5.83, 0.22, 7.77], [0.9, 3.64, 9.73], [1.02, 1.9, 7.42], [2.76, 2.22, 2.72], [9.63, 7.27, 6.87], [0.91, 10.65, 8.85], [2.2, 6.55, 6.35], [0.86, 11.27, 2.48], [9.87, 10.97, 10.7], [4.11, 5.32, 0.93], [10.49, 1.62, 9.04], [4.96, 3.91, 3.13], [4.72, 1.45, 4.98], [5.38, 10.27, 5.53], [5.24, 6.05, 4.78], [9.99, 3.87, 3.38], [6.98, 0.01, 0.31]]}}, "density": {"method": "The volume that VASP's r²SCAN+rVV10 gave after the learned potential's quench.", "known_error": "It was 4% from the measured density (root mean square) in 45 oxide glasses and dense films.", "g_per_cm3": 7.6}, "thermal_conductivity": {"method": "Calculated by the harmonic theory of Allen and Feldman, in r²SCAN+rVV10 without spin, by our plane-wave PAW DFT code. That relaxed the cell's atoms again at its volume, to 0.003 eV/Å, and found its force constants by perturbation theory, at 500 eV and Γ. They were interpolated to 4×4×4 wavevectors, with the long-ranged forces of the Born charges. A mode's diffusivity sums its couplings to the others by the heat flux, and we gave that sum's delta function a Gaussian's standard deviation of 0.93 meV, which is four spacings of the lower half of the modes. The modes have Bose–Einstein statistics, and the structure is frozen at every temperature. Anharmonicity, the long free paths of sound waves, any electrons' heat and a film's interfaces are left out.", "known_error": "It usually reads low, and it failed its check on films. For about 55 bulk oxide glasses at room temperature, it gave a median 0.8 of the measured value, and 0.65 to 1.1 for eight in ten. About a quarter of those were measured as diffusivities, which we multiplied by our own heat capacities. For 19 oxide and nitride films the median was 0.8 too, but that range was 0.5 to 1.6, and it predicted the changes between one laboratory's films no better than assuming none. In–Zn and In–Ga–Zn oxides read 0.45 to 0.75, and no oxide of Hf or Zr could be checked. Other temperatures are nearly unchecked, and the cold values can be much lower still, as Si₃N₄'s was at 100 K.", "at_300_k_w_per_m_k": 0.687, "along_x_y_and_z_at_300_k_w_per_m_k": [0.703, 0.695, 0.664], "by_temperature_w_per_m_k": {"100 K": 0.387, "150 K": 0.504, "200 K": 0.588, "250 K": 0.647, "300 K": 0.687, "400 K": 0.737, "500 K": 0.764, "600 K": 0.78}}, "dielectric_response": {"method": "Perturbation theory in r²SCAN+rVV10 by our DFT code, on a shifted 2×2×2 mesh, with the ions' part from the harmonic modes at Γ. One soft mode can dominate that part in a cell.", "known_error": "These weren't themselves checked against measurements. In 356 oxide cells both constants were a median 2% above those of a method in VASP, whose static constant erred by about 25% against measured oxides. That one was 1.6 to 1.8 times too high for five of nine films with much La or Zr, and only 0.4 to 0.6 of the four highest measured constants, those of Nb₂O₅, SrTa₂O₆, LaLuO₃ and a bismuth borate.", "electronic_dielectric_constant": 4.96, "static_dielectric_constant": 23.9, "mean_born_charges_e": {"Hf": 4.34, "La": 4.17, "N": -3.12, "O": -2.67}}, "run_times": ["r²SCAN+rVV10 relaxation, perturbation theory with a field and Allen–Feldman sums in our DFT code (98 atoms): 1,033 s on 16 vCPUs (AMD EPYC)."]}